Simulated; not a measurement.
{"formula": "NaBaCrH6", "space_group": "F-43m", "property": "magnetic ordering temperature, exchange couplings and magnons", "method": {"name": "r²SCAN fit to collinear orders' energies, with a classical Monte Carlo", "program": "The DFT code and UppASD 6.0.2", "known_error": "On insulators in our tests, it came within a quarter of the measured ordering temperature for 8 of 17, and was mostly too high."}, "notes": ["The couplings are from the energies of collinear orders, with the relaxed crystal held. 10 runs were made, in cells of up to 36 atoms. The k-meshes have 16 to 36 points.", "The Curie–Weiss temperature is much rougher than an ordering temperature, and can have the wrong sign where couplings compete.", "A coupling's neighbours are the number of such pairs that an atom of its first site has, on average.", "With the same couplings, quantum spins S would have mean-field and Curie–Weiss temperatures (S + 1)/S times as large as these classical ones.", "For Cr, Mn, Fe and Ni, r²SCAN's couplings are about 1.2 to 2.2 times too strong (judging by Alaei et al., arXiv:2504.15764). Classical spins order too low, which partly hides that in the temperature.", "The remaining notes are on the crystal's structure and ground state.", "r²SCAN can choose the wrong magnetic order, or give one to a crystal that really has none."], "caution": "Some of these results are doubtful; see the notes after them.", "structure": {"cell": {"a": 7.803}, "sites": [["Na", "4a", 0, 0, 0], ["Ba", "4b", 0.5, 0.5, 0.5], ["Cr", "4c", 0.25, 0.25, 0.25], ["H", "24g", 0.0292, 0.25, 0.25]], "relaxed_in": "r²SCAN", "starting_structure": "a calculated one, made by putting other elements into a structure from the Materials Project or the Crystallography Open Database and relaxing it with the learned potential PET-OMat"}, "values": {"neel_temperature_K": null, "mean_field_temperature_K": 2.4, "curie_weiss_temperature_K": -7.2, "model_keeps_the_order": true, "magnon_bandwidth_meV": 0.83, "fastest_magnon_speed_km_per_s": 0.49, "mean_spins_with_what_they_induce_μB": {"Cr": 3.0}, "chief_couplings": [{"pair": "Cr–Cr", "distance_Å": 5.52, "neighbours": 12, "spins": "67% opposed", "J_meV": -0.16}]}, "ground_state": {"method": "r²SCAN", "program": "dft", "energy_above_hull_meV_per_atom": 0, "magnetic_order": "antiferromagnetic"}, "notes_on_the_results": {"notes": ["They are fitted to E = −Σ J e·e over pairs of unit vectors, so a positive J favours parallel spins. There are 2 couplings, out to 7.8 Å, which take in those of longer bonds. Of the couplings, 1 is too small to tell from none, and taken as none. The fit misses the energies by 0.03 meV per spin, where those energies span 1.3 meV per spin. So large a misfit could hide weak couplings that matter, so the results are rough.", "All of one atom's couplings add up to: Cr +0.62 meV. In such a sum each counts as positive where it favours this order. In the model, parallel spins lie 1.2 meV per spin above this order, with the structure held.", "In the model this order is stable against every small turn, so no spiral, canting or other order lies lower.", "In a classical Monte Carlo (UppASD) it orders at 0.80 K, against 2.4 K in mean field. In two directions or three the order has next to no stiffness against a slow twist, since its couplings are weak there, or cancel. The Monte Carlo's figure then rests on what little holds the order together, and on the shape of the sample that was simulated, so it isn't given as a value. Whether and where the real crystal orders would also depend on quantum fluctuations and on the anisotropy, which is left out.", "The magnons are from linear spin-wave theory without anisotropy. The long waves' speed in the slowest direction couldn't be settled.", "The remaining notes are on the crystal's structure and ground state.", "Without a U, the gap in r²SCAN of a compound with moments on an open d shell can be several times too narrow."]}, "run_times": {"this_property": ["r²SCAN single point, 8 runs (spin-polarised): from 20 s (18 atoms, 32 k-points) to 99 s (36 atoms, 16 k-points) on 4 vCPUs (Intel Xeon), summing to 5.0 min.", "r²SCAN single point, 2 runs (36 atoms, 16 k-points, spin-polarised): 11 to 13 s each on 16 vCPUs (Intel Xeon).", "UppASD, classical Heisenberg Monte Carlo temperature scan with the model's ground state and spin waves (2 spins and 12 couplings per cell, supercells of some thousands of spins): 24 s on 16 vCPUs (AMD EPYC).", "Together these used 33 vCPU-minutes."]}}